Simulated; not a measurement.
{"formula": "MgRhPd2B", "space_group": "P4/mmm", "property": "relaxed structure and formation energy", "method": {"name": "r²SCAN", "program": "dft", "known_error": "On alloys and other crystals with few anions or none in our tests, it missed measured formation enthalpies by 0.05 eV per atom and volumes by 1.5% on average. Its competing phases and elements may have used any of our builds. Put on one zero, their energies agreed within 0.13 meV per atom in nine of ten, but about one magnetic run in fifty ended in another state."}, "notes": ["A learned potential took the relaxation's first steps, and DFT finished it. No distortion of lower symmetry was looked for, except any that an order of spins or orbitals brings, so the crystal may be unstable against one.", "The hull is built from a list of measured and predicted phases of these elements, in the same method. Most of those were relaxed by a learned potential and then loosely by DFT, which in a few left the potential's cell as it was.", "In our tests the cohesive energies of 22 transition metals missed by 0.4 eV per atom on average, and a compound carries its elements' errors in proportion.", "The states at the Fermi level are averaged over about 0.1 eV.", "Our list of phases has no other structure of this formula, so none was compared."], "structure": {"cell": {"a": 4.144, "c": 4.07}, "sites": [["Mg", "1a", 0, 0, 0], ["Rh", "1c", 0.5, 0.5, 0], ["Pd", "2e", 0, 0.5, 0.5], ["B", "1d", 0.5, 0.5, 0.5]], "relaxed_in": "r²SCAN", "before_relaxation": {"source": "a calculated one from the Alexandria database", "space_group": "P4/mmm", "cell": {"a": 4.181, "c": 4.107}, "sites": [["Mg", "1a", 0, 0, 0], ["Rh", "1c", 0.5, 0.5, 0], ["Pd", "2e", 0, 0.5, 0.5], ["B", "1d", 0.5, 0.5, 0.5]]}}, "values": {"formation_energy_eV_per_atom": -0.506, "energy_above_hull_meV_per_atom": 68, "cohesive_energy_eV_per_atom": 4.81, "band_gap_eV": 0.0, "states_at_fermi_level_per_eV_per_atom": 0.04, "unenhanced_sommerfeld_coefficient_mJ_per_K2_per_mol_of_atoms": 0.11, "density_g_per_cm3": 8.34, "volume_Å3_per_atom": 13.98, "magnetic_order": "none", "dimensions_of_bonding": 3, "is_polar": false, "nearest_neighbours_Å": {"Rh–B": 2.03, "Pd–B": 2.07, "Mg–Pd": 2.9}, "neighbours": {"Mg": "8 Pd at 2.90 Å and 4 Rh at 2.93 Å [cuboctahedron]", "Rh": "2 B at 2.03 Å (180° apart), 8 Pd at 2.90 Å and 4 Mg at 2.93 Å", "Pd": "2 B at 2.07 Å (180° apart), 4 Mg at 2.90 Å, 4 Rh at 2.90 Å and 4 Pd at 2.93 Å", "B": "2 Rh at 2.03 Å and 4 Pd at 2.07 Å [BRh₂Pd₄ octahedron]"}, "lowest_mixture_of_other_formulas": [{"formula": "Mg2Pd6B", "space_group": "Fm-3m", "share_of_atoms": 0.6, "formation_energy_eV_per_atom": -0.598, "structure_is_from": "Alexandria"}, {"formula": "Mg2Rh5B3", "space_group": "P4/mbm", "share_of_atoms": 0.333, "formation_energy_eV_per_atom": -0.557, "structure_is_by_analogy": true}, {"formula": "RhB", "space_group": "P6_3/mmc", "share_of_atoms": 0.067, "formation_energy_eV_per_atom": -0.435, "structure_is_from": "the Materials Project"}], "energy_above_that_mixture_meV_per_atom": 68}, "notes_on_the_results": {"notes": ["The formation energy is relative to hcp Mg, fcc Rh, fcc Pd (ferromagnetic in r²SCAN, unlike the real metal; the moments lower that metal by about 10 meV per Pd atom) and α-rhombohedral B.", "No lower state came from starting with parallel spins.", "It has no gap, as the valence and conduction bands overlap, by at least 0.36 eV."]}, "run_times": {"relaxation_and_ground_state": ["The learned potential PET-MAD, first guess at the structure, which DFT may not use (5 atoms): 15 s on 4 vCPUs (Intel Xeon).", "r²SCAN single point, 5 runs (5 atoms): from 6 s (432 k-points, light settings) to 9 s (1,200 k-points) on 4 vCPUs (AMD EPYC), summing to 37 s.", "r²SCAN relaxation (5 atoms, 588 k-points, 6 steps): 13 s on 4 vCPUs (AMD EPYC).", "r²SCAN single point with band energies, 3 runs (5 atoms, 600 k-points): from 6 s (bands at 10 k-points) to 14 s (bands at 283 k-points) on 4 vCPUs (AMD EPYC), summing to 28 s.", "r²SCAN single point with band energies (5 atoms, 600 k-points, bands at 907 k-points): 8 s on 16 vCPUs (AMD EPYC).", "Together these used 8.3 vCPU-minutes."]}}